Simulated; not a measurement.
{"formula": "BaAgZnIn2", "space_group": "Imm2", "property": "orbital make-up of the electronic states", "method": {"name": "r²SCAN, with Löwdin's projections of the states", "program": "our DFT code", "known_error": "In our tests on 61 crystals, our DFT code and VASP agreed within 0.05 eV on a centre and 1 point on a share nine times in ten, but another choice of orbitals often changes a share by 10 to 60% of itself, and typically moves a centre by 0.1 eV, or by 0.3 for an early metal's d and 0.7 for a metal's p."}, "notes": ["Our DFT code projects the states on free atoms' orbitals, made orthogonal by Löwdin's method, and our own script averages over energy, so counts and shares are approximate.", "A shell's centre is the mean energy of the middle 80% of its filled states, over all its element's atoms, and its marks are the means around their 10% and 90% points. Its count includes its share of the bonds, so a formally empty shell has one too.", "In our tests against measurement (in arXiv:1505.05245 and arXiv:2007.11150), r²SCAN put the d states of Zn and Cd 1.6 to 3.2 eV too high.", "Energies are from the Fermi level, and states are counted down to −12 eV, or −17 for Ba 5p, Zn 3d, In 5s and In 5p. A shell may have gaps between its marks, so its centre is a mean and needn't be a level. Weight in a distant band can pull a mark far out, and the centre too.", "Densities of states are of both spins, and are converged to about 5%, except beside narrow peaks and in dips. Those at the Fermi level are averaged over about 0.1 eV, so beside a steep edge they take in its tail.", "The rest of the states lies in shells that aren't named, such as most elements' outer s, or in no orbital, as between the atoms. Most metals' empty p shells aren't projected on, so their neighbours' counts and shares take in part of that weight.", "The empty d shell of Ba is projected on for the shares, and not for the counts.", "The d shell of Ba is wide enough to take in part of the neighbours' states, so its weight at the Fermi level can be too high.", "These states are calculated without spin–orbit coupling, which would split Ba 5p and In 5p."], "values": {"filled_shells": {"Ba 5p": {"electrons_per_atom": 6.0, "centre_eV": -13.79, "lower_mark_eV": -13.9, "upper_mark_eV": -13.5}, "Ag 4d": {"electrons_per_atom": 9.8, "centre_eV": -4.81, "lower_mark_eV": -5.4, "upper_mark_eV": -4.1}, "Zn 3d": {"electrons_per_atom": 10.0, "centre_eV": -7.4, "lower_mark_eV": -7.5, "upper_mark_eV": -7.2}, "In 5s": {"electrons_per_atom": 1.4, "centre_eV": -5.5, "lower_mark_eV": -7.9, "upper_mark_eV": -1.9}, "In 5p": {"electrons_per_atom": 2.7, "centre_eV": -2.33, "lower_mark_eV": -6.6, "upper_mark_eV": -0.4}}, "states_at_the_fermi_level_per_eV_per_atom": 0.62, "mean_states_per_eV_per_atom_in_ranges_from_the_fermi_level": {"−1.5 to 0 eV": 0.48, "−0.3 to 0 eV": 0.54, "0 to 0.3 eV": 0.5, "0 to 1.5 eV": 0.37}, "shares_at_the_fermi_level_percent": {"In 5p": 40, "Ba 5d": 33, "In 5s": 3, "Ag 4d": 2, "the rest": 21}, "states_at_the_fermi_level_per_eV_per_atom_of_its_element": {"Ba 5d": 1.03, "Ag 4d": 0.052, "Zn 3d": 0.009, "In 5s": 0.052, "In 5p": 0.62}}, "structure": {"cell": {"a": 4.806, "b": 4.823, "c": 11.349}, "sites": [["Ba", "2a", 0, 0, 0], ["Ag", "2b", 0, 0.5, 0.2539], ["Zn", "2a", 0, 0, 0.3747], ["In", "2a", 0, 0, 0.6155], ["In", "2b", 0, 0.5, 0.76]], "relaxed_in": "r²SCAN", "starting_structure": "a calculated one from the Alexandria database"}, "ground_state": {"method": "r²SCAN", "program": "our DFT code", "energy_above_hull_meV_per_atom": 57, "magnetic_order": "none"}, "notes_on_the_results": {"notes": ["Within 1.5 eV of the Fermi level the density of states, per eV and atom and averaged over about 0.1 eV, is highest (0.65) at −0.05 eV. It stays above half of that from −1.98 to +1.08 eV, which reaches beyond those 1.5 eV. Within 1.5 eV of the Fermi level it is lowest (0.24) at the upper end of that range."]}, "run_times": {"this_property": ["Our DFT code, r²SCAN single point with density of states, 2 runs (5 atoms, 8×8×8 k-mesh, 15×15×15 k-mesh for the density of states): 32 to 37 s each on 16 vCPUs (AMD EPYC).", "Of these, the runs added for the analysis of the shells (methods run: r²SCAN) used 9.9 vCPU-minutes.", "Of these, the runs added for the analysis of the Fermi level (methods run: r²SCAN) used 8.5 vCPU-minutes.", "A calculation may also rest on runs that weren't added for it."]}}